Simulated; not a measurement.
{"formula": "Sr3SiO", "space_group": "Imma", "property": "relaxed structure and formation energy", "method": {"name": "r²SCAN+rVV10", "program": "dft", "known_error": "On compounds with a large volume per atom in our tests, it missed measured formation enthalpies by 0.06 eV per atom and volumes by 1.7% on average. Its competing phases and elements may have used one too. Put on one zero, their energies agreed within 0.13 meV per atom in nine of ten, but about one magnetic run in fifty ended in another state."}, "notes": ["A learned potential took the relaxation's first steps, and DFT finished it. No distortion of lower symmetry was looked for, except any that an order of spins or orbitals brings, so the crystal may be unstable against one.", "The hull is built from a list of measured and predicted phases of these elements, in the same method. Most of those were relaxed by a learned potential and then loosely by DFT, which in a few left the potential's cell as it was.", "A label such as Sr1 counts that element's sites, in the structure's order."], "caution": "Some of these results are doubtful; see the notes after them.", "structure": {"cell": {"a": 7.077, "b": 10.032, "c": 7.121}, "sites": [["Sr", "4e", 0, 0.25, 0.0594], ["Sr", "8g", 0.25, 0.5308, 0.25], ["Si", "4e", 0, 0.25, 0.504], ["O", "4a", 0, 0, 0]], "relaxed_in": "r²SCAN+rVV10", "before_relaxation": {"source": "a guess, made by putting other elements into another crystal's structure, and relaxing or resizing it with learned potentials", "space_group": "Imma", "cell": {"a": 7.11, "b": 10.07, "c": 7.155}, "sites": [["Sr", "4e", 0, 0.25, 0.0601], ["Sr", "8g", 0.25, 0.532, 0.25], ["Si", "4e", 0, 0.25, 0.5045], ["O", "4a", 0, 0, 0]]}}, "values": {"formation_energy_eV_per_atom": -1.527, "energy_above_hull_meV_per_atom": 0, "cohesive_energy_eV_per_atom": 4.23, "band_gap_eV": 0.35, "gap_is_direct": true, "least_direct_gap_eV": 0.35, "density_g_per_cm3": 4.03, "volume_Å3_per_atom": 25.28, "magnetic_order": "none", "dimensions_of_bonding": 3, "is_polar": false, "nearest_neighbours_Å": {"Sr–O": 2.53, "Sr–Si": 3.17}, "neighbours": {"Sr1": "2 O at 2.54 Å (161° apart), 3 Si (1 at 3.17 and 2 at 3.57 Å) and 8 Sr (4 at 3.58 and 4 at 3.59 Å) [1 more Si at 3.95 Å]", "Sr2": "2 O at 2.53 Å (166° apart), 4 Si (2 at 3.32 and 2 at 3.79 Å) and 8 Sr at 3.54 to 3.61 Å", "Si": "11 Sr at 3.17 to 3.79 Å [1 more Sr at 3.95 Å]", "O": "6 Sr (4 at 2.53 and 2 at 2.54 Å) [OSr₆ octahedron]"}, "lowest_mixture_of_other_formulas": [{"formula": "Sr2Si", "space_group": "Pnma", "share_of_atoms": 0.6, "formation_energy_eV_per_atom": -0.48, "structure_is_from": "the Materials Project"}, {"formula": "SrO", "space_group": "Fm-3m", "share_of_atoms": 0.4, "formation_energy_eV_per_atom": -3.043, "structure_is_from": "the Materials Project"}], "energy_above_that_mixture_meV_per_atom": -22}, "measured": ["Measured at an unlisted temperature, in space group Pnma: a = 7.116 Å, b = 10.074 Å and c = 7.125 Å (Velden and Jansen, Zeitschrift für anorganische und allgemeine Chemie 630, 234, 2004; COD 1535969). The relaxed volume is 1.0% smaller. The relaxed crystal is more symmetric than the measured one: its cell's shape differs by strains of up to 0.3%, and its atoms are displaced by up to 0.25 Å. The measured crystal has twice as many atoms in its primitive cell.", "The measured optical gap is 0.84 eV, from a Tauc plot for a direct gap, at room temperature, by diffuse reflectance, on a pressed powder, for the crystal whose published structure has space group Pnma (Ohashi et al., 2020).", "Measured on Sr3SiO (Pnma): volume 25.54 Å³/atom (diffraction)."], "notes_on_the_results": {"notes": ["With a gap as narrow as this crystal's, r²SCAN+rVV10 can put the wrong valley lowest, as it does in Ge.", "The formation energy is relative to fcc Sr (ferromagnetic in r²SCAN+rVV10, unlike the real metal; the moments lower it by about 8 meV per atom), diamond Si and O₂ molecules.", "Another structure of this formula, a measured one (COD 1535969) in space group Pnma, lies 1 meV per atom below the crystal, which counts as a tie, and has nearly the same volume.", "The relaxed crystal is itself among the listed phases, one built by analogy with a form of Ca₃SiO.", "No moments survive from a start with parallel spins.", "The band gap is direct, at Γ.", "In r²SCAN+rVV10, a gap as narrow as this crystal's is often half the real one, or less."]}, "run_times": {"relaxation_and_ground_state": ["The learned potential PET-MAD, first guess at the structure, which DFT may not use (10 atoms): 12 s on 4 vCPUs (AMD EPYC).", "r²SCAN+rVV10 single point, 4 runs (10 atoms): from 6 s (48 k-points, light settings) to 12 s (144 k-points) on 4 vCPUs (AMD EPYC), summing to 35 s.", "r²SCAN+rVV10 relaxation (10 atoms, 4×4×4 k-mesh, 5 steps): 6 s on 16 vCPUs (AMD EPYC).", "r²SCAN+rVV10 single point with band energies (10 atoms, 108 k-points, bands at 98 k-points): 9 s on 16 vCPUs (AMD EPYC).", "r²SCAN+rVV10 single point with band energies, 2 runs (10 atoms, 108 k-points, bands at 5 k-points): 10 s each on 4 vCPUs (AMD EPYC).", "Together these used 8.5 vCPU-minutes."]}}